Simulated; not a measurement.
{"formula": "SrEuGe2N4", "space_group": "I-4", "property": "effective masses", "method": {"name": "r²SCAN without spin–orbit coupling or phonons, as the bare bands' conductivity masses, averaged over each edge's carriers at 300 K", "program": "The DFT code and BoltzTraP2 26.3.1", "known_error": "We have no test on magnets or on bands as narrow as its holes', whose masses depend strongly on the functional, and whose real carriers often hop as small polarons."}, "notes": ["A carrier's mass is the harmonic mean over directions.", "The distance to the next band is the least at one k-point, among the states within 0.1 eV of the edge.", "A density-of-states mass is that of one band with both spins which would hold as many carriers.", "Spin–orbit coupling on its heavy atoms can change the masses markedly.", "The moments are held in their order, which a real crystal may have lost at 300 K. Another order, even of nearly the same energy, can halve or double a heavy mass.", "Values are capped at 50 mₑ. A heavier mass is only rough, and the interpolation's noise can make it far too light.", "r²SCAN puts europium's filled 4f states too high, so the holes here may be theirs where a real crystal's aren't.", "Coordinates of k are in the reciprocal axes of the conventional cell.", "The remaining notes are on the crystal's structure and ground state.", "r²SCAN can make the volume of a compound of divalent Eu 5% too small.", "r²SCAN puts europium's filled 4f states too high, so the real gap may be much wider than r²SCAN's.", "r²SCAN can choose the wrong magnetic order, or give one to a crystal that really has none."], "caution": "Some of these results are doubtful; see the notes after them.", "structure": {"cell": {"a": 5.63, "c": 7.17}, "sites": [["Sr", "2a", 0, 0, 0], ["Eu", "2c", 0, 0.5, 0.25], ["Ge", "2b", 0, 0, 0.5], ["Ge", "2d", 0, 0.5, 0.75], ["N", "8g", 0.1521, 0.2489, 0.6259]], "relaxed_in": "r²SCAN", "starting_structure": "a calculated one from the Open Quantum Materials Database"}, "values": {"electron_mass_mₑ": 0.31, "electron_masses_by_direction_mₑ": {"in the ab plane": 0.32, "along c": 0.3}, "electron_density_of_states_mass_mₑ": 0.19, "effective_density_of_conduction_states_at_300_K_per_cm3": 2.1e+18, "conduction_bottom_at": "Γ", "distance_to_the_next_conduction_band_of_its_spin_eV": 0.54, "distance_to_the_conduction_bottom_of_the_other_spin_eV": 0.2, "hole_mass_mₑ": "over 50", "hole_masses_by_direction_mₑ": {"in the ab plane": "over 50", "along c": "over 50"}, "hole_density_of_states_mass_mₑ": 39, "effective_density_of_valence_states_at_300_K_per_cm3": 6e+21, "valence_top_at": "zone-boundary point k = (0.5, 0.5, 0)", "distance_to_the_next_valence_band_of_its_spin_eV": 0.0, "distance_to_the_valence_top_of_the_other_spin_eV": 2.44}, "ground_state": {"method": "r²SCAN", "program": "dft", "energy_above_hull_meV_per_atom": 37, "magnetic_order": "ferromagnetic"}, "notes_on_the_results": {"notes": ["Holes, whose edge lies at the zone-boundary point k = (0.5, 0.5, 0): 110 mₑ in the ab plane and 280 along c, with a harmonic mean of 140. Their density-of-states mass, that of one band with both spins which would hold as many carriers as all their valleys do, is 38.7 mₑ. At the edge's own wavevector, the next band of its spin lies 0.05 eV lower. Among the states within 0.1 eV of the edge, that vertical distance falls to zero. The other spin's edge lies about 2.44 eV lower.", "The gap of these bands, 0.74 eV, is well under HSE06's, 2.52, so their edges may be other states than the real ones, or have other shapes.", "A check of the slopes at some points suggests that the interpolation makes the holes about 12% too heavy."]}, "run_times": {"this_property": ["r²SCAN single point with band energies, 6 runs (8 atoms, 8×8×8 k-mesh, spin-polarised): from 12 s (bands at 68 k-points) to 41 s (bands at 61 k-points) on 16 vCPUs (Intel Xeon), summing to 2.7 min.", "BoltzTraP2, band interpolation and Boltzmann transport (8 atoms, 9 bands, 219 irreducible k-points): 25 s on 4 vCPUs (AMD EPYC).", "Together these used 45 vCPU-minutes."]}}